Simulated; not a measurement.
{"material": "5 layers of WS₂, stacked as AbA BaB AcA CaC AcA", "series": ["5 layers of WS₂: the stacking changes"], "method": "Plane-wave PAW DFT in VASP, with static nuclei and a dipole correction, for a free-standing stack. It's relaxed in r²SCAN+rVV10 at 380 eV and 12×12 k-points, and again in each of rev-vdW-DF2, optB86b-vdW and LDA, on that method's own lattice. The lattice is the lone layer's. HSE06-D3(BJ) gives single points on the r²SCAN+rVV10 structures, at 350 eV and 6×6 k-points. Levels are generalised Kohn–Sham ones, on the mesh and the lines of symmetry, or for HSE06 on its mesh and at the main method's edges and valleys. Spin–orbit coupling is left out unless it's named, and starts with spin were tried in r²SCAN+rVV10. Each layer's type of structure is assumed, and it may never have been made in that form. The stacking is chosen, and keeps its threefold symmetry. It needn't be the lowest. The FFT grids are set by hand, so that compared runs share them, and VASP warns wherever one is under its accurate size.", "definitions": "A stacking's letters are its planes' sites from the bottom, with capitals for the anions and a space between layers. Two layers are parallel if the sites run the same way from the first plane of each to its second. The binding energy is against the layers alone on the same lattice, per area of one interface, and a spacing is between the facing planes of atoms. The potential's step is the electrostatic potential in the vacuum above less that below, and so is positive where the dipole points up. An electron's vacuum level is that much higher below than above. The polarisation is the dipole per area, which is ε₀ times the step. The moved electrons are those that cross the middle of a gap as the layers are put together.", "known_errors": ["Against measurements, r²SCAN+rVV10's mean absolute error, as a share of their mean, is 16% for the steps of BN's and four dichalcogenides' parallel stacks of 2 to 6 layers (chiefly Wang et al., arXiv:2108.07659, and Cao et al., arXiv:2407.20303; 14 values, mostly too low; 18% in changes between like cases, with 13 of 16 the right way; mark met); 0.3% for hexagonal layers' lattice constants, against their bulk crystals' (11 values, mostly too high; 2.2% in changes between like cases, with 53 of 53 the right way; mark met); 1.6% for the distances between layers' middles, against their bulk crystals' (13 values, mostly too high; 3.4% in changes between like cases, with 67 of 67 the right way; mark met). The marks are our own, and were set beforehand.", "r²SCAN+rVV10's steps are 10% off measured ones in bilayers and 20% in thicker stacks, for BN and dichalcogenides. It puts MoS₂'s above those of WS₂, MoSe₂ and WSe₂, where the one study of all four puts it lowest.", "The LDA has no long-range dispersion. Its binding energies in an early sample of bilayers differ from r²SCAN+rVV10's by 34% (144 cases, mostly below, and 50% at worst).", "Band edges and gaps weren't checked against measurements. These methods' gaps, HSE06's included, are usually under a free layer's quasiparticle gap."], "layers": [{"layer": "WS₂", "structure": "trigonal prismatic (H)", "r²SCAN+rVV10": {"own_lattice_constant_A": 3.173, "strain_percent": 0.0, "size_of_its_own_step_V": 0.0}}], "each_layer_against_the_one_below": ["antiparallel", "parallel", "antiparallel", "antiparallel"], "lattice_constant_A": {"r²SCAN+rVV10": 3.173, "rev-vdW-DF2": 3.17, "optB86b-vdW": 3.168, "LDA": 3.131}, "binding_energy_meV_per_A2": {"r²SCAN+rVV10": 22.63, "LDA": 12.53}, "spacings_from_the_bottom_A": {"r²SCAN+rVV10": [3.133, 3.116, 3.124, 3.133], "rev-vdW-DF2": [3.056, 3.05, 3.055, 3.056], "optB86b-vdW": [3.078, 3.068, 3.076, 3.078], "LDA": [2.948, 2.941, 2.951, 2.948]}, "potential's_step_mV": {"r²SCAN+rVV10": -55.6, "rev-vdW-DF2": -61.3, "optB86b-vdW": -57.5, "LDA": -79.0, "HSE06-D3(BJ)": -50.0}, "methods_agree_on_its_sign": "yes", "polarisation_pC_per_m": {"r²SCAN+rVV10": -0.492, "rev-vdW-DF2": -0.543, "optB86b-vdW": -0.509, "LDA": -0.699, "HSE06-D3(BJ)": -0.443}, "rise_of_the_mean_potential_at_the_atoms_from_each_layer_to_the_next_mV": {"r²SCAN+rVV10": [7.2, -55.0, -0.9, -7.0], "rev-vdW-DF2": [8.4, -60.7, -0.8, -8.1], "rev-vdW-DF2 with spin–orbit coupling": [8.3, -60.1, -1.1, -8.1], "optB86b-vdW": [7.3, -56.8, -0.8, -7.1], "LDA": [12.2, -78.2, -1.2, -11.9], "HSE06": [6.4, -49.4, -0.7, -6.2]}, "electrons_moved_up_across_each_gap_1e12_per_cm2": {"r²SCAN+rVV10": [-0.1, 1.7, -0.02, 0.07]}, "gap_eV": {"r²SCAN+rVV10": 1.232, "rev-vdW-DF2": 1.058, "rev-vdW-DF2 with spin–orbit coupling": 0.974, "optB86b-vdW": 1.093, "LDA": 0.931, "HSE06": 1.689}, "valence_and_conduction_edges_against_the_vacuum_above_eV": {"r²SCAN+rVV10": [-5.342, -4.11], "rev-vdW-DF2": [-5.383, -4.325], "rev-vdW-DF2 with spin–orbit coupling": [-5.377, -4.403], "optB86b-vdW": [-5.354, -4.26], "LDA": [-5.31, -4.379], "HSE06": [-5.545, -3.855]}, "their_places": {"r²SCAN+rVV10": ["Γ, with 3%, 20%, 39%, 31% and 7% on the layers from the bottom", "0.53 of the way from Γ to K, with 16%, 33%, 26%, 19% and 6% on the layers from the bottom"], "rev-vdW-DF2 with spin–orbit coupling": ["Γ, with 3%, 19%, 39%, 32% and 7% on the layers from the bottom", "0.53 of the way from Γ to K, with 10%, 46%, 31%, 8% and 4% on the layers from the bottom"], "HSE06": ["Γ, with 4%, 20%, 39%, 30% and 7% on the layers from the bottom", "0.53 of the way from Γ to K, with 15%, 31%, 27%, 20% and 7% on the layers from the bottom"]}, "r²SCAN+rVV10_structure": {"cell_A": [[2.7482, -1.5867, 0.0], [2.7482, 1.5867, 0.0], [0.0, 0.0, 43.0]], "fractional_positions": {"S": "0.0000 0.0000 0.1726; 0.0000 0.0000 0.2454; 0.3333 0.3333 0.3183; 0.3333 0.3333 0.3911; 0.0000 0.0000 0.4635; 0.0000 0.0000 0.5363; 0.6667 0.6667 0.6090; 0.6667 0.6667 0.6818; 0.0000 0.0000 0.7546; 0.0000 0.0000 0.8274", "W": "0.3333 0.3333 0.2090; 0.0000 0.0000 0.3547; 0.6667 0.6667 0.4999; 0.0000 0.0000 0.6454; 0.6667 0.6667 0.7910"}}, "run_times": ["r²SCAN+rVV10 relaxation in VASP, 3 runs (3 atoms): 62 to 98 s each on 8 vCPUs (AMD EPYC).", "r²SCAN+rVV10 relaxation in VASP (15 atoms): 871 s on 16 vCPUs (AMD EPYC).", "r²SCAN+rVV10 single point and bands in VASP (15 atoms): 301 s on 32 vCPUs (AMD EPYC).", "rev-vdW-DF2 relaxation in VASP, 3 runs (3 to 15 atoms): 80 to 236 s each on 8 vCPUs (AMD EPYC).", "rev-vdW-DF2 single point and bands in VASP (15 atoms): 299 s on 16 vCPUs (AMD EPYC).", "rev-vdW-DF2 single point and bands with spin–orbit coupling in VASP (15 atoms): 2,266 s on 32 vCPUs (AMD EPYC).", "optB86b-vdW relaxation in VASP, 3 runs (3 to 15 atoms): 68 to 433 s each on 8 vCPUs (AMD EPYC, Intel Xeon).", "optB86b-vdW single point and bands in VASP (15 atoms): 306 s on 16 vCPUs (AMD EPYC).", "LDA relaxation in VASP, 3 runs (3 to 15 atoms): 35 to 661 s each on 8 vCPUs (AMD EPYC).", "LDA single point and bands in VASP (15 atoms): 174 s on 16 vCPUs (Intel Xeon).", "r²SCAN+rVV10 single points with spin in VASP (15 atoms): 1,136 s on 16 vCPUs (Intel Xeon).", "r²SCAN+rVV10 single points of the layers, together and alone, in VASP (15 atoms): 557 s on 16 vCPUs (AMD EPYC).", "HSE06-D3(BJ) single point in VASP (15 atoms): 1,087 s on 32 vCPUs (AMD EPYC)."]}